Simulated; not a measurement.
{"formula": "YSc3(BO3)4", "space_group": "P-1", "property": "dielectric response", "method": {"name": "r²SCAN perturbation theory, at 0 K", "program": "dft", "known_error": "In our tests against measurements, in r²SCAN, electronic permittivities under 5, in transition metals' compounds, were typically 10% off (4 crystals), and static ones under 20 were 4% off (85, mostly measured at room temperature)."}, "notes": ["The indices and the reflectance, at normal incidence, hold well below the gap and above the vibrations, and the polarisability is by Clausius and Mossotti's relation. A single permittivity is a mean over directions, and the single index and the reflectance follow from the mean electronic permittivity. The principal indices are listed lowest first, and the birefringence is their spread.", "Tensors have x along a and y in the plane of a and b, and a Born tensor is that of the atom at its site's listed position, with a row for each direction of the field. An element's sites are numbered in the structure's order.", "The listed frequencies are harmonic, at Γ and transverse, with each degenerate set given once. Stability away from Γ wasn't calculated.", "The remaining notes are on the crystal's structure and ground state.", "The gap in r²SCAN is typically 20 to 30% too narrow, by our tests."], "structure": {"cell": {"a": 4.812, "b": 5.901, "c": 7.639, "alpha": 105.11, "beta": 90.13, "gamma": 90.04}, "sites": [["Y", "1a", 0, 0, 0], ["Sc", "1b", 0, 0, 0.5], ["Sc", "1e", 0.5, 0.5, 0], ["Sc", "1h", 0.5, 0.5, 0.5], ["B", "2i", 0.0025, 0.4933, 0.7461], ["B", "2i", 0.4973, 0.9966, 0.2588], ["O", "2i", 0.1436, 0.3534, 0.6007], ["O", "2i", 0.1512, 0.6267, 0.8909], ["O", "2i", 0.2124, 0.997, 0.2637], ["O", "2i", 0.2847, 0.4955, 0.2509], ["O", "2i", 0.3513, 0.8536, 0.6061], ["O", "2i", 0.3721, 0.1506, 0.8874]], "relaxed_in": "r²SCAN", "starting_structure": "a guess, made by putting other elements into another crystal's structure, and relaxing or resizing it with learned potentials"}, "values": {"static_permittivity": 13.8, "electronic_permittivity": 3.51, "ionic_permittivity": 10.2, "refractive_index": 1.87, "principal_refractive_indices": [1.818, 1.901, 1.903], "birefringence": 0.085, "reflectance_below_the_gap": 0.093, "electronic_polarisability_Å3_per_formula_unit": 22.8, "static_permittivity_tensor": [[14.1, 0.3, 0.4], [0.3, 12.9, 0.8], [0.4, 0.8, 14.3]], "electronic_permittivity_tensor": [[3.62, 0, 0], [0, 3.37, 0.13], [0, 0.13, 3.55]], "born_charges_e": [{"site": "Y", "mean": 4.03, "tensor": [[3.9, 0, -0.04], [-0.05, 4.11, -0.11], [-0.03, -0.1, 4.07]]}, {"site": "Sc1", "mean": 3.98, "tensor": [[3.97, 0.04, -0.19], [0.07, 4.03, -0.08], [-0.04, -0.07, 3.92]]}, {"site": "Sc2", "mean": 3.99, "tensor": [[3.94, -0.15, 0.01], [0.02, 3.99, 0.03], [0.25, 0.01, 4.03]]}, {"site": "Sc3", "mean": 4.0, "tensor": [[3.99, 0.06, 0.14], [0, 4.11, -0.08], [-0.06, -0.09, 3.92]]}, {"site": "B1", "mean": 2.3, "tensor": [[3.09, -0.06, 0.04], [-0.11, 1.21, 0.82], [0.06, 0.87, 2.59]]}, {"site": "B2", "mean": 2.29, "tensor": [[2.98, 0.09, 0.02], [0.08, 1.39, 1.01], [-0.12, 0.97, 2.51]]}, {"site": "O1", "mean": -2.09, "tensor": [[-2.13, -0.34, 0.55], [-0.32, -2.09, -0.5], [0.57, -0.52, -2.05]]}, {"site": "O2", "mean": -2.12, "tensor": [[-2.24, 0.34, -0.65], [0.32, -1.97, -0.46], [-0.7, -0.45, -2.15]]}, {"site": "O3", "mean": -2.11, "tensor": [[-2.75, -0.05, 0.16], [-0.02, -1.2, 0.22], [0.16, 0.24, -2.37]]}, {"site": "O4", "mean": -2.09, "tensor": [[-2.75, 0.04, -0.04], [0.07, -1.18, 0.22], [-0.04, 0.23, -2.33]]}, {"site": "O5", "mean": -2.08, "tensor": [[-2.11, 0.26, -0.58], [0.24, -2.15, -0.58], [-0.5, -0.56, -1.99]]}, {"site": "O6", "mean": -2.11, "tensor": [[-2.01, -0.26, 0.53], [-0.28, -2.14, -0.62], [0.52, -0.66, -2.18]]}], "infrared_active_frequencies_cm-1": [77, 116, 137, 155, 171, 178, 197, 214, 249, 255, 257, 270, 297, 305, 323, 330, 340, 345, 367, 393, 403, 594, 621, 626, 635, 714, 733, 930, 947, 1208, 1212, 1245, 1260], "permittivity_that_each_adds": [0.62, 0.31, 0.26, 0.05, 0.85, 0.63, 1.58, 0.02, 0.1, 0.12, 0.18, 0.08, 1.0, 0.15, 1.0, 1.19, 0.34, 0.23, 0.16, 0.13, 0.31, 0.0, 0.02, 0.04, 0.02, 0.2, 0.0, 0.0, 0.0, 0.28, 0.31, 0.01, 0.03], "other_optical_frequencies_cm-1": [189, 226, 233, 243, 271, 296, 347, 374, 388, 398, 423, 472, 610, 631, 637, 662, 728, 750, 931, 947, 1220, 1236, 1259, 1344], "highest_polar_longitudinal_frequency_cm-1": 1382}, "ground_state": {"method": "r²SCAN", "program": "dft", "energy_above_hull_meV_per_atom": 14, "magnetic_order": "none"}, "notes_on_the_results": {"notes": ["Of the 10.2 that the ions add to the mean permittivity, 1.58 comes from the vibration at 197 cm⁻¹ (kinetic energy 54% O, 30% Sc and 12% Y), 1.19 from that at 330 cm⁻¹ (62% O and 26% Sc) and 1.00 from that at 297 cm⁻¹ (60% O and 33% Sc). The lowest vibration that adds 0.1 or more is at 77 cm⁻¹ (39% Y, 29% Sc and 29% O), and adds 0.62. The polar vibrations' mean frequency, weighted by what each adds and taken over inverse squares, is 189 cm⁻¹.", "The lowest optical vibration's kinetic energy is 39% Y, 29% Sc and 29% O, and the highest one's 72% B and 28% O.", "The structure's symmetry forbids piezoelectricity."]}, "run_times": {"this_property": ["r²SCAN DFPT Γ-point phonons, permittivity and Born charges with their ground state (20 atoms, 48 k-points, further k-points of its own for the field's response): 44 s on 16 vCPUs (AMD EPYC)."]}}